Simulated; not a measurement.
{"formula": "La3YN4", "space_group": "P2/c", "property": "electric field gradients and quadrupole couplings", "method": {"name": "r²SCAN", "program": "dft", "known_error": "In our tests on 74 crystals, 83 quadrupole couplings of various elements lay typically 10% from the measured ones, and within 25% four times in five, though small ones can be far off."}, "notes": ["The gradients are for atoms at rest. Vzz is the tensor's principal value of largest size. A coupling is the size of eQVzz/h, for the isotope's tabulated quadrupole moment Q (Stone, IAEA, INDC(NDS)-0833, 2021). A site's number counts its element's sites in the structure's order."], "caution": "Some of these results are doubtful; see the notes after them.", "structure": {"cell": {"a": 6.376, "b": 7.37, "c": 6.369, "beta": 109.49}, "sites": [["La", "2e", 0, 0.1224, 0.25], ["La", "2e", 0, 0.6303, 0.25], ["La", "2f", 0.5, 0.3702, 0.25], ["Y", "2f", 0.5, 0.8762, 0.25], ["N", "4g", 0.2528, 0.361, 0.5099], ["N", "4g", 0.263, 0.1232, 0.9961]], "relaxed_in": "r²SCAN", "starting_structure": "a calculated one from the Alexandria database"}, "values": {"sites": {"La1": {"Vzz_1e21_V_per_m2": 8.25, "asymmetry": 0.91, "isotope": "139La", "quadrupole_coupling_size_MHz": 41.1, "highest_NQR_line_MHz": 8.03}, "La2": {"Vzz_1e21_V_per_m2": -9.46, "asymmetry": 0.12, "isotope": "139La", "quadrupole_coupling_size_MHz": 47.1, "highest_NQR_line_MHz": 10.1}, "La3": {"Vzz_1e21_V_per_m2": -4.17, "asymmetry": 0.99, "isotope": "139La", "quadrupole_coupling_size_MHz": 20.8, "highest_NQR_line_MHz": 3.98}, "Y": {"Vzz_1e21_V_per_m2": -1.16, "asymmetry": 0.15}, "N1": {"Vzz_1e21_V_per_m2": 1.14, "asymmetry": 0.35, "Vzz_axis": "along its bonds to La and Y", "isotope": "14N", "quadrupole_coupling_size_MHz": 0.561, "highest_NQR_line_MHz": 0.47}, "N2": {"Vzz_1e21_V_per_m2": -1.15, "asymmetry": 0.15, "Vzz_axis": "towards a neighbouring La", "isotope": "14N", "quadrupole_coupling_size_MHz": 0.571, "highest_NQR_line_MHz": 0.449}}}, "ground_state": {"method": "r²SCAN", "program": "dft", "energy_above_hull_meV_per_atom": 44, "magnetic_order": "none"}, "notes_on_the_results": {"notes": ["By Löwdin's projections, N1's p orbital along the axis of Vzz holds 1.38 electrons, and the two across it 1.40 each on average; N2's p orbital along the axis of Vzz holds 1.41 electrons, and the two across it 1.39 each on average. These counts move charge from anions to cations, so they compare only between sites with like neighbours, and to about 0.03 electron. In our tests an imbalance of under 0.2 electron followed the gradient poorly.", "Where the asymmetry is near 1, Vzz's sign and axis say little.", "The remaining notes are on the crystal's structure and ground state.", "In r²SCAN, a gap as narrow as this crystal's is often half the real one, or less."]}, "run_times": {"this_property": ["r²SCAN single point with electric field gradients (16 atoms, 128 k-points): 11 s on 16 vCPUs (AMD EPYC).", "r²SCAN single point (16 atoms, 128 k-points): 11 s on 16 vCPUs (AMD EPYC).", "Together these used 5.9 vCPU-minutes."]}}